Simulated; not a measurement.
{"formula": "Hg3VS2F6", "space_group": "C2/m", "property": "phonon spectrum", "method": {"name": "harmonic phonons by finite displacements in r²SCAN+U+rVV10", "program": "The DFT code for the forces and phonopy 4.13 for the interpolation, with our own scripts for the force constants and sums", "known_error": "In our tests of r²SCAN on magnetic insulators, mostly with a U, the highest optical frequency at Γ, without any longitudinal shift, was typically 1% from the measured one and at worst 35% (17 crystals), and the entropy, which lacks the spins' part, up to 22% too low (4)."}, "notes": ["The force constants are from frozen waves at 6 distinct wavevectors, on a superlattice that is at least 9 Å across.", "The LO–TO splitting is from Born charges and ε∞ found by perturbation theory with PBEsol+U, on the crystal as relaxed in PBEsol+U, with a U of 2.4 eV on V, so the longitudinal modes and the highest frequency are less sure than the rest.", "The optical frequencies at Γ are without the shift of the longitudinal modes.", "The sums over the modes are given whether or not the crystal survives to each temperature, and leave out anharmonicity, thermal expansion and the spins' part.", "An instability between the calculated wavevectors could be missed, as could a weak one to a uniform strain.", "The Debye temperature is that of a Debye spectrum with the same mean frequency, and can lie far from the usual one, which rests on the sound waves.", "The dispersion's lines are in the reciprocal axes of the conventional cell, and run from Γ up to the wave that doubles the primitive cell. A point with * is interpolated, which is least sure for the lowest branches, and can make a real mode imaginary. At ζ = 0 the longitudinal modes have their shift for that direction. On a superlattice under 10 Å across, a low mode with * can be off by half or more, as one was in our test of HfVGe.", "Wavevectors q are in the reciprocal axes of the conventional cell.", "The values leave out spin–orbit coupling.", "The remaining notes are on the crystal's structure and ground state.", "In our tests on five chlorides and bromides, the gap in r²SCAN with a U was up to 1.5 eV too narrow. We have tested no fluoride, whose gap may be several eV too narrow.", "r²SCAN+U+rVV10 can choose the wrong magnetic order, or give one to a crystal that really has none.", "A U can give moments to a compound with one d electron that really has none, as it does the metal SrVO₃, and VO₂, whose ions really pair.", "With a U, an order of the d orbitals can distort a crystal far more than it really does."], "caution": "Some of these results are doubtful; see the notes after them.", "values": {"has_imaginary_modes": null, "highest_frequency_cm-1": 663, "optical_frequencies_at_gamma_cm-1": [33, 40, 46, 49, 79, 80, 95, 102, 102, 116, 149, 150, 178, 184, 211, 230, 251, 259, 272, 296, 299, 300, 303, 325, 329, 349, 371, 446, 469, 507, 516, 603, 614], "highest_longitudinal_frequency_at_gamma_cm-1": 663, "frequencies_at_zone_boundary_cm-1": {"q = (1, 0, 0)": [11, 33, 37, 40, 48, 51, 69, 73, 86, 97, 97, 103, 113, 140, 142, 185, 197, 216, 246, 257, 257, 274, 278, 297, 300, 305, 329, 340, 360, 360, 441, 467, 522, 524, 602, 646], "q = (1/2, 1/2, 0)": [20, 31, 38, 39, 46, 53, 66, 80, 81, 91, 96, 102, 115, 140, 148, 183, 190, 214, 247, 253, 255, 275, 278, 297, 302, 309, 334, 336, 356, 360, 447, 467, 508, 553, 603, 629], "q = (1, 0, 1/2)": [24, 27, 39, 40, 41, 50, 78, 79, 87, 101, 102, 109, 119, 120, 136, 180, 194, 205, 235, 253, 268, 271, 279, 301, 303, 308, 311, 335, 365, 368, 444, 470, 517, 520, 607, 638], "q = (1/2, 1/2, 1/2)": [28, 30, 40, 45, 55, 67, 73, 77, 86, 94, 102, 104, 109, 112, 132, 183, 201, 212, 249, 256, 261, 272, 281, 287, 302, 314, 325, 347, 356, 361, 441, 467, 519, 523, 606, 643], "q = (0, 0, 1/2)": [29, 35, 39, 45, 55, 66, 70, 74, 80, 91, 103, 104, 119, 119, 129, 183, 203, 211, 254, 258, 265, 271, 281, 288, 300, 315, 340, 340, 341, 365, 444, 466, 516, 518, 606, 659]}, "dispersion_cm-1": {"(ζ, 0, 0)": {"ζ = 0": [0, 0, 0, 34, 40, 47, 49, 79, 80, 102, 102, 116, 123, 149, 150, 184, 186, 211, 230, 251, 259, 274, 296, 300, 301, 310, 325, 329, 355, 371, 446, 469, 516, 517, 603, 651], "ζ = 1/2*": [13, 25, 33, 39, 47, 48, 52, 73, 83, 97, 101, 114, 116, 144, 145, 186, 190, 213, 240, 249, 260, 275, 288, 297, 300, 308, 329, 333, 357, 366, 444, 468, 520, 520, 603, 648], "ζ = 1": [11, 33, 37, 40, 48, 51, 69, 73, 86, 97, 97, 103, 113, 140, 142, 185, 197, 216, 246, 257, 257, 274, 278, 297, 300, 305, 329, 340, 360, 360, 441, 467, 522, 524, 602, 646]}, "(0, ζ, 0)": {"ζ = 0": [0, 0, 0, 33, 40, 46, 50, 79, 80, 95, 102, 116, 135, 149, 150, 178, 186, 212, 230, 251, 259, 272, 296, 299, 303, 306, 325, 329, 349, 379, 446, 469, 507, 572, 603, 614], "ζ = 1/2*": [16, 34, 36, 41, 44, 54, 63, 77, 90, 90, 96, 100, 117, 142, 145, 183, 191, 214, 248, 251, 257, 275, 279, 295, 304, 307, 335, 337, 352, 363, 444, 467, 512, 559, 603, 623], "ζ = 1": [11, 33, 37, 40, 48, 51, 69, 73, 86, 97, 97, 103, 113, 140, 142, 185, 197, 216, 246, 257, 257, 274, 278, 297, 300, 305, 329, 340, 360, 360, 441, 467, 522, 524, 602, 646]}, "(0, 0, ζ)": {"ζ = 0": [0, 0, 0, 35, 40, 47, 49, 79, 80, 102, 102, 116, 120, 149, 150, 179, 184, 211, 230, 251, 259, 284, 296, 300, 300, 308, 325, 329, 352, 371, 446, 469, 510, 516, 603, 654], "ζ = 1/4*": [19, 28, 37, 40, 40, 53, 67, 74, 81, 100, 101, 109, 112, 132, 140, 188, 193, 200, 243, 259, 261, 272, 291, 294, 300, 313, 331, 334, 349, 368, 445, 465, 516, 518, 609, 653], "ζ = 1/2": [29, 35, 39, 45, 55, 66, 70, 74, 80, 91, 103, 104, 119, 119, 129, 183, 203, 211, 254, 258, 265, 271, 281, 288, 300, 315, 340, 340, 341, 365, 444, 466, 516, 518, 606, 659]}}, "density_of_states": {"bin_width_cm-1": 40, "percent_of_modes": [9, 12, 15, 5, 5, 4, 11, 11, 8, 3, 0, 6, 2, 3, 0, 4, 1]}, "mean_frequency_cm-1": 237, "mean_frequency_by_element_cm-1": {"Hg": 76, "V": 351, "S": 293, "F": 280}, "debye_temperature_of_the_mean_frequency_K": 455, "widest_gap_cm-1": 62, "branch_groups": [{"branches": 15, "range_cm-1": [0, 150], "kinetic_energy_percent": {"Hg": 56, "F": 34}}, {"branches": 3, "range_cm-1": [178, 216], "kinetic_energy_percent": {"F": 97}}, {"branches": 12, "range_cm-1": [230, 379], "kinetic_energy_percent": {"F": 45, "S": 45}}, {"branches": 1, "range_cm-1": [441, 447], "kinetic_energy_percent": {"F": 99}}, {"branches": 1, "range_cm-1": [463, 470], "kinetic_energy_percent": {"F": 99}}, {"branches": 2, "range_cm-1": [507, 572], "kinetic_energy_percent": {"F": 53, "V": 47}}, {"branches": 2, "range_cm-1": [602, 663], "kinetic_energy_percent": {"F": 78, "V": 22}}], "zero_point_energy_meV_per_atom": 44.1, "vibrational_free_energy_meV_per_atom": {"50 K": 43, "100 K": 38, "200 K": 19, "298 K": -9, "600 K": -136, "1000 K": -362}, "vibrational_entropy_J_per_K_mol_atoms": {"50 K": 5.7, "100 K": 12.6, "200 K": 23.6, "298 K": 31.7, "600 K": 47.8, "1000 K": 60.3}, "isochoric_heat_capacity_J_per_K_mol_atoms": {"50 K": 7.4, "100 K": 12.7, "200 K": 19.0, "298 K": 21.6, "600 K": 24.0, "1000 K": 24.6}, "isochoric_specific_heat_at_298_K_J_per_g_K": 0.312, "mean_on_site_force_constant_N_per_m": {"Hg": 133, "V": 505, "S": 176, "F": 118}, "rms_displacement_along_one_axis_at_298_K_Å": null, "rms_displacement_along_one_axis_at_0_K_Å": null, "rms_displacement_by_axis_at_298_K_Å": null}, "structure": {"cell": {"a": 12.668, "b": 7.447, "c": 4.634, "beta": 110.16}, "sites": [["Hg", "2a", 0, 0, 0], ["Hg", "4f", 0.25, 0.25, 0.5], ["V", "2b", 0, 0.5, 0], ["S", "4i", 0.1364, 0, 0.5131], ["F", "4i", 0.4136, 0, 0.6006], ["F", "8j", 0.0937, 0.3184, 0.9389]], "relaxed_in": "r²SCAN+U+rVV10 (U = 1 eV on V)", "starting_structure": "a calculated one, made by putting other elements into a structure from the Materials Project or the Crystallography Open Database and relaxing it with the learned potential PET-OMat"}, "ground_state": {"method": "r²SCAN+U+rVV10", "program": "dft", "energy_above_hull_meV_per_atom": 0, "magnetic_order": "ferromagnetic", "kind_of_order_is_decided_in_this_method": false}, "notes_on_the_results": {"notes": ["The zone's boundary is listed only where a wave doubles the cell. The softest mode there has 63% of its kinetic energy on Hg and 18% on F, and moves the atoms mostly along c. Hg moves furthest.", "A mode at Γ or on the zone's boundary is too soft, beside the calculation's noise, to be sure of its frequency or that it's real, so the displacements are unsettled and may be far off, and the sums at 50 to 200 K are less sure than the rest.", "The forces are those of its calculated ferromagnetic order at 0 K.", "Its d or f orbitals are ordered, and how its modes split depends on which of their states the search found.", "The remaining notes are on the crystal's structure and ground state.", "The crystal's relaxation moved far from the starting structure.", "The crystal's relaxation began in space group R-3m with 12 atoms in the primitive cell, and didn't keep that symmetry.", "The magnetic order is undecided, since the lowest states are too close to rank with confidence."]}, "run_times": {"this_property": ["r²SCAN+U+rVV10 single point, 101 runs (spin-polarised): from 22 s (12 atoms, 192 k-points) to 6.1 min (24 atoms, 96 k-points) on 16 vCPUs, summing to 3.8 h.", "PBEsol+U single point, 4 runs (12 atoms, spin-polarised): from 5 s (24 k-points, light settings) to 12 s (45 k-points) on 4 vCPUs (Intel Xeon), summing to 31 s.", "PBEsol+U search for the lowest filling of the orbitals, 2 runs (12 atoms, 12 k-points, spin-polarised, light settings): 9 to 73 s each on 4 vCPUs (Intel Xeon).", "PBEsol+U relaxation (12 atoms, 45 k-points, spin-polarised, 9 steps): 28 s on 4 vCPUs (Intel Xeon).", "PBEsol+U relaxation, 2 runs (12 atoms, spin-polarised, 2 steps): 13 s (45 k-points) and 21 s (192 k-points) on 16 vCPUs (Intel Xeon).", "PBEsol+U single point with band energies, 3 runs (12 atoms, 192 k-points, spin-polarised): from 19 s (bands at 98 k-points) to 21 s (bands at 15 k-points) on 16 vCPUs (Intel Xeon), summing to 61 s.", "PBEsol+U DFPT permittivity and Born charges with their ground state (12 atoms, 120 k-points, further k-points of its own for the field's response, spin-polarised): 2.5 min on 16 vCPUs (Intel Xeon).", "phonopy, phonon spectrum and thermal properties from given force constants (12 atoms): 5 s on 4 vCPUs (AMD EPYC).", "phonopy, phonon density of states from given force constants (12 atoms): 3 s on 4 vCPUs (AMD EPYC).", "phonopy, phonon dispersion from given force constants (12 atoms): 2 s on 4 vCPUs (AMD EPYC).", "Together these used 62 vCPU-hours."]}}